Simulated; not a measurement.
{"formula": "Ag2Hf(PO4)2", "space_group": "P-3", "property": "Seebeck coefficient against doping and temperature", "of": {"carriers": "electrons"}, "method": {"name": "Boltzmann equation at a constant relaxation time, on HSE06's bands with spin–orbit coupling, as our own script fitted them to its levels and r²SCAN's", "program": "The DFT code and BoltzTraP2 26.3.1", "known_error": "In our only tests with gaps over 1 eV in r²SCAN, on three oxides and TiCoSb, whose gaps reach 2.2 eV, it fell short of all 14 measured coefficients, typically by a third. Our checks add no k-points between the lines that a note describes, so a value can occasionally be off by several times what they show, above all where many bands cross near an edge, as in a supercell."}, "notes": ["Each mass is that of one parabolic band with as many electrons and the same conductivity or Seebeck coefficient.", "The values without an axis are for grains of all orientations side by side.", "While one sign of carrier conducts, the coefficient depends on how the relaxation time changes with energy, and not on its length. The second set of values has scattering in proportion to the density of states, which in doped crystals missed measurements by more, nearly always falling short, and sometimes had the wrong sign.", "The highest power factor is sought among the dopings of 10¹⁷ to 10²¹ per cm³ that give the coefficient the carriers' own sign, and leave the Fermi level within 0.5 eV of the gap.", "Doping only moves the Fermi level in the static crystal's bands, which is crude at 10²¹ per cm³. Phonon drag and polarons are left out, and whether the crystal can be so doped or so heated isn't calculated.", "The remaining notes are on the crystal's structure and ground state.", "r²SCAN puts Cu's and Ag's filled d levels too high, so such a compound's gap is typically 0.8 to 1.5 eV too narrow, and can close."], "caution": "Some of these results are doubtful; see the notes after them.", "values": {"net_doping_per_cm3": [1e+18, 1e+19, 1e+20, 1e+21], "seebeck_coefficient_microvolt_per_K": {"300 K": [-425, -233, -80, null], "600 K": [-516, -320, -142, null], "900 K": [-570, -373, -186, -50]}, "seebeck_coefficient_with_scattering_by_density_of_states_microvolt_per_K": {"300 K": [-379, -189, -51, null], "600 K": [-466, -271, -100, null], "900 K": [-517, -320, -137, -11]}, "seebeck_coefficient_by_axis_microvolt_per_K": {"a": {"300 K": [-426, -233, -81, null], "600 K": [-518, -322, -144, null], "900 K": [-574, -377, -190, -64]}, "c": {"300 K": [-424, -232, -79, null], "600 K": [-514, -317, -138, null], "900 K": [-563, -366, -177, -10]}}, "conductivity_over_relaxation_time_1e18_per_ohm_m_s": {"300 K": [0.047, 0.46, 4.4, null], "600 K": [0.044, 0.44, 4.2, null], "900 K": [0.042, 0.42, 4.1, 30]}, "conductivity_over_relaxation_time_by_axis_1e18_per_ohm_m_s": {"a": {"300 K": [0.044, 0.44, 4.2, null], "600 K": [0.043, 0.42, 4.1, null], "900 K": [0.041, 0.41, 4.0, 33]}, "c": {"300 K": [0.051, 0.51, 4.7, null], "600 K": [0.048, 0.48, 4.5, null], "900 K": [0.045, 0.45, 4.2, 23]}}, "fermi_level_above_the_conduction_band_bottom_eV": {"300 K": [-0.06, 0.0, 0.12, null], "600 K": [-0.18, -0.06, 0.11, null], "900 K": [-0.32, -0.14, 0.07, 0.49]}, "conductivity_mass_in_electron_masses": {"300 K": [0.6, 0.61, 0.64, null], "600 K": [0.63, 0.64, 0.66, null], "900 K": [0.67, 0.67, 0.69, 0.95]}, "seebeck_mass_in_electron_masses": {"300 K": [0.59, 0.59, 0.6, null], "600 K": [0.6, 0.6, 0.61, null], "900 K": [0.6, 0.6, 0.61, 0.57]}, "highest_power_factor_over_relaxation_time_1e10_W_per_m_K2_s": {"300 K": 3.1, "600 K": 8.6, "900 K": 15}, "doping_at_that_power_factor_per_cm3": {"300 K": 4e+19, "600 K": 1e+20, "900 K": 2e+20}, "seebeck_coefficient_at_that_power_factor_microvolt_per_K": {"300 K": -136, "600 K": -134, "900 K": -145}, "gap_of_these_bands_eV": 4.68}, "structure": {"cell": {"a": 5.025, "c": 8.416}, "sites": [["Ag", "2d", "1/3", "2/3", 0.3482], ["Hf", "1a", 0, 0, 0], ["P", "2d", "1/3", "2/3", 0.7901], ["O", "2d", "1/3", "2/3", 0.6119], ["O", "6g", 0.0652, 0.3614, 0.8556]], "relaxed_in": "r²SCAN", "starting_structure": "a calculated one, made by putting other elements into a structure from the Materials Project or the Crystallography Open Database and relaxing it with the learned potential PET-OMat"}, "ground_state": {"method": "r²SCAN", "program": "dft", "energy_above_hull_meV_per_atom": 51, "magnetic_order": "none"}, "notes_on_the_results": {"notes": ["The bands are r²SCAN's, corrected by a fit to HSE06's own levels at 38 k-points. Near the edges the fit misses a point that is left out of it by about 2 meV, on average.", "The bands have a gap of 4.68 eV, against a gap of 3.32 eV in r²SCAN with spin–orbit coupling.", "Within 0.3 eV of their bottom, the conduction bands have minima at Γ (one valley).", "The sums count the calculated bands' states within 1.2 eV of the band edges, with BoltzTraP2's limit on the Fermi function's argument (fd._FD_XMAX) set to 60. For the second set, our script finds the mean squared velocity at each energy in bins of 0.005 meV, on up to eight randomly shifted k-meshes.", "BoltzTraP2 interpolated the bands from 271 k-points that symmetry leaves distinct, and misses further points near the edges by about 1 meV. The crystal's lattice planes lie up to 8.4 Å apart, so each k-point near a band edge was put on a line of 12 across the zone, at right angles to those planes. As a check, the sums were repeated with lines of half as many, and with a Fourier series that is smoother from one line to the next, each time with other random shifts. That changes the given tables of Seebeck coefficients and conductivities by 1% or less, with a coefficient's size taken as at least 86 μV/K and at most 500.", "A null Seebeck coefficient at one doping is where the Fermi level would lie over 0.5 eV beyond the gap, which wasn't calculated."]}, "run_times": {"this_property": ["r²SCAN+SOC single point with band energies, 5 runs (13 atoms, 75 k-points): from 7 s (bands at 8 k-points) to 15 s (bands at 65 k-points) on 16 vCPUs (AMD EPYC), summing to 49 s.", "Gaussian-process model of a hybrid's correction to the bands, 3 runs: 1 s each on 4 vCPUs (AMD EPYC), summing to 3 s.", "HSE06+SOC single point with band energies, 2 runs (13 atoms, 32 k-points, light settings): 82 s (bands at 18 k-points) and 87 s (bands at 12 k-points) on 16 vCPUs (AMD EPYC).", "r²SCAN+SOC single point with band energies, 2 runs (13 atoms, 75 k-points): 45 s (bands at 100 k-points) and 58 s (bands at 99 k-points) on 16 vCPUs (Intel Xeon).", "BoltzTraP2, band interpolation and Boltzmann transport, 3 runs (13 atoms, 11 bands): from 19 s to 20 s (both of those: 271 irreducible k-points) on 4 vCPUs (Intel Xeon), summing to 58 s.", "BoltzTraP2, band interpolation and search for valleys (13 atoms, 11 bands, 78 irreducible k-points): 3 s on 4 vCPUs (Intel Xeon).", "Together these used 90 vCPU-minutes."]}}